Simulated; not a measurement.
{"series": "The ions of Ir(Me-amd)(CO)ₙ, in the gas", "what_changes": "the number of CO ligands, n", "about": "These values are gathered from the members' own records, and the series may have further members that aren't given here. A pair of members is compared in the methods that have both. The methods disagree on it if two put it in opposite orders, each by more than any stated margin, and it's otherwise too close to tell if one is within that margin. Signs are counted likewise. A percentage is null where the mean size is within the margin. Agreement between methods doesn't show that they're right.", "quantities": [{"quantity": "the vertical ionisation energy, in eV", "methods_and_checks": ["Single points in PySCF, in a triple-zeta basis with diffuse functions (quadruple zeta for CCSD(T)), on ωB97X-D3(BJ) structures, with a shared spin–orbit shift and, unless the value is vertical, zero-point energy. A member may never have been made. The check that follows covers only the members that are marked as within it. On 24 measured vertical ionisation energies of transition metals' compounds (d⁰ and d¹⁰ halides and oxides, metallocenes and two carbonyls), ωB97M-V is off by a mean of 0.22 eV (2.3%), which passes the limit of 5% that was set beforehand, as do its trends."], "members": [{"member": "Ir(Me-amd)", "ωB97M-V": 6.08, "PBE0-D3(BJ)": 6.05, "r²SCAN-D4": 6.01, "B2GP-PLYP-D3(BJ)": 6.18, "CCSD(T)": 6.2}, {"member": "Ir(Me-amd)(CO)", "ωB97M-V": 6.98, "PBE0-D3(BJ)": 6.93, "r²SCAN-D4": 6.84, "B2GP-PLYP-D3(BJ)": 7.28}, {"member": "Ir(Me-amd)(CO)2", "ωB97M-V": 7.55, "PBE0-D3(BJ)": 7.46, "r²SCAN-D4": 7.38, "B2GP-PLYP-D3(BJ)": 7.75}], "agreement": {"margin": 0.05, "all methods": {"on_each_member's_sign": {"agree": 3, "disagree": 0}, "on_each_pair's_order": {"agree": 3, "disagree": 0}}, "PBE0-D3(BJ) against ωB97M-V": {"on_each_member's_sign": {"agree": 3, "disagree": 0}, "on_each_pair's_order": {"agree": 3, "disagree": 0}, "mean_difference": -0.0567, "mean_absolute_difference_as_percent_of_the_mean_size": 0.8, "mean_absolute_difference_in_changes_between_members_as_percent_of_their_mean_size": 4.1}, "r²SCAN-D4 against ωB97M-V": {"on_each_member's_sign": {"agree": 3, "disagree": 0}, "on_each_pair's_order": {"agree": 3, "disagree": 0}, "mean_difference": -0.127, "mean_absolute_difference_as_percent_of_the_mean_size": 1.8, "mean_absolute_difference_in_changes_between_members_as_percent_of_their_mean_size": 6.8}, "B2GP-PLYP-D3(BJ) against ωB97M-V": {"on_each_member's_sign": {"agree": 3, "disagree": 0}, "on_each_pair's_order": {"agree": 3, "disagree": 0}, "mean_difference": 0.2, "mean_absolute_difference_as_percent_of_the_mean_size": 2.9, "mean_absolute_difference_in_changes_between_members_as_percent_of_their_mean_size": 13.6}}}, {"quantity": "the adiabatic ionisation energy, in eV", "methods_and_checks": ["Single points in PySCF, in a triple-zeta basis with diffuse functions (quadruple zeta for CCSD(T)), on ωB97X-D3(BJ) structures, with a shared spin–orbit shift and, unless the value is vertical, zero-point energy. A member may never have been made. Each ion has the lowest form that any start reached. Other isomers weren't searched for, and may lie lower. The check that follows covers only the members that are marked as within it. On 23 measured adiabatic ionisation energies of transition metals' compounds (small oxides, carbonyls, Cp compounds and three monofluorides), ωB97M-V is off by a mean of 0.22 eV (2.9%), which passes the limit of 5% that was set beforehand, as do its trends."], "members": [{"member": "Ir(Me-amd)", "ωB97M-V": 6.01, "PBE0-D3(BJ)": 5.94, "r²SCAN-D4": 5.9, "B2GP-PLYP-D3(BJ)": 6.06, "CCSD(T)": 6.11}, {"member": "Ir(Me-amd)(CO)", "ωB97M-V": 6.7, "PBE0-D3(BJ)": 6.7, "r²SCAN-D4": 6.67, "B2GP-PLYP-D3(BJ)": 6.85}, {"member": "Ir(Me-amd)(CO)2", "ωB97M-V": 7.26, "PBE0-D3(BJ)": 7.23, "r²SCAN-D4": 7.18, "B2GP-PLYP-D3(BJ)": 7.51}], "agreement": {"margin": 0.05, "all methods": {"on_each_member's_sign": {"agree": 3, "disagree": 0}, "on_each_pair's_order": {"agree": 3, "disagree": 0}}, "PBE0-D3(BJ) against ωB97M-V": {"on_each_member's_sign": {"agree": 3, "disagree": 0}, "on_each_pair's_order": {"agree": 3, "disagree": 0}, "mean_difference": -0.0333, "mean_absolute_difference_as_percent_of_the_mean_size": 0.5, "mean_absolute_difference_in_changes_between_members_as_percent_of_their_mean_size": 5.6}, "r²SCAN-D4 against ωB97M-V": {"on_each_member's_sign": {"agree": 3, "disagree": 0}, "on_each_pair's_order": {"agree": 3, "disagree": 0}, "mean_difference": -0.0733, "mean_absolute_difference_as_percent_of_the_mean_size": 1.1, "mean_absolute_difference_in_changes_between_members_as_percent_of_their_mean_size": 6.4}, "B2GP-PLYP-D3(BJ) against ωB97M-V": {"on_each_member's_sign": {"agree": 3, "disagree": 0}, "on_each_pair's_order": {"agree": 3, "disagree": 0}, "mean_difference": 0.15, "mean_absolute_difference_as_percent_of_the_mean_size": 2.3, "mean_absolute_difference_in_changes_between_members_as_percent_of_their_mean_size": 16.0}}}, {"quantity": "the adiabatic electron affinity, in eV", "methods_and_checks": ["Single points in PySCF, in a triple-zeta basis with diffuse functions (quadruple zeta for CCSD(T)), on ωB97X-D3(BJ) structures, with a shared spin–orbit shift and, unless the value is vertical, zero-point energy. A member may never have been made. Each ion has the lowest form that any start reached. Other isomers weren't searched for, and may lie lower. The check that follows covers only the members that are marked as within it. On 36 measured adiabatic electron affinities of transition metals' compounds (mostly oxides and carbonyls, with only two halides), ωB97M-V is off by a mean of 0.20 eV (9.8%), which passes the limit of 12% that was set beforehand, as do its trends."], "members": [{"member": "Ir(Me-amd)", "note": "Ir(Me-amd)⁻ has 1 stretched or broken Ir–N bond (3.11 Å). So this value isn't comparable with an intact ion's. In the reference determinant of CCSD(T), Ir(Me-amd)⁻ is a mixture of spins (⟨S²⟩ is 0.94, against 0.75 for a pure doublet), which makes CCSD(T) and B2GP-PLYP-D3(BJ) less sure.", "ωB97M-V": 0.84, "PBE0-D3(BJ)": 0.78, "r²SCAN-D4": 0.9, "B2GP-PLYP-D3(BJ)": 0.63, "CCSD(T)": 0.83}, {"member": "Ir(Me-amd)(CO)", "note": "Ir(Me-amd)(CO)⁻ has 1 stretched or broken Ir–N bond (3.08 Å). So this value isn't comparable with an intact ion's.", "ωB97M-V": 1.32, "PBE0-D3(BJ)": 1.25, "r²SCAN-D4": 1.32, "B2GP-PLYP-D3(BJ)": 1.33}, {"member": "Ir(Me-amd)(CO)2", "ωB97M-V": 0.05, "PBE0-D3(BJ)": 0.18, "r²SCAN-D4": 0.33, "B2GP-PLYP-D3(BJ)": 0.14}], "agreement": {"margin": 0.05, "all methods": {"on_each_member's_sign": {"agree": 2, "disagree": 0, "too_close_to_tell": 1}, "on_each_pair's_order": {"agree": 3, "disagree": 0}}, "PBE0-D3(BJ) against ωB97M-V": {"on_each_member's_sign": {"agree": 2, "disagree": 0, "too_close_to_tell": 1}, "on_each_pair's_order": {"agree": 3, "disagree": 0}, "mean_difference": 0.0, "mean_absolute_difference_as_percent_of_the_mean_size": 11.8, "mean_absolute_difference_in_changes_between_members_as_percent_of_their_mean_size": 15.7}, "r²SCAN-D4 against ωB97M-V": {"on_each_member's_sign": {"agree": 2, "disagree": 0, "too_close_to_tell": 1}, "on_each_pair's_order": {"agree": 3, "disagree": 0}, "mean_difference": 0.113, "mean_absolute_difference_as_percent_of_the_mean_size": 15.4, "mean_absolute_difference_in_changes_between_members_as_percent_of_their_mean_size": 22.0}, "B2GP-PLYP-D3(BJ) against ωB97M-V": {"on_each_member's_sign": {"agree": 2, "disagree": 0, "too_close_to_tell": 1}, "on_each_pair's_order": {"agree": 3, "disagree": 0}, "mean_difference": -0.0367, "mean_absolute_difference_as_percent_of_the_mean_size": 14.0, "mean_absolute_difference_in_changes_between_members_as_percent_of_their_mean_size": 23.6}}}, {"quantity": "the peak of the total cross section for ionisation by electrons, in Å²", "methods_and_checks": ["The binary-encounter-Bethe (BEB) model, on PySCF's Hartree–Fock orbitals with its threshold moved to DFT's ionisation energy, or on G₀W₀'s levels from ωB97X-D3(BJ). Both have core potentials beyond Ne. On 1 measured peak cross section of a transition metal's compound, BEB on Hartree–Fock's levels is off by 0.30 Å² (2.0%), but that is too few to judge."], "members": [{"member": "Ir(Me-amd)", "BEB on Hartree–Fock's levels": 23.0, "BEB on G₀W₀'s levels": 27.2}, {"member": "Ir(Me-amd)(CO)", "BEB on Hartree–Fock's levels": 23.3, "BEB on G₀W₀'s levels": 27.4}, {"member": "Ir(Me-amd)(CO)2", "BEB on Hartree–Fock's levels": 24.5, "BEB on G₀W₀'s levels": 28.9}], "agreement": {"BEB on G₀W₀'s levels against BEB on Hartree–Fock's levels": {"on_each_member's_sign": {"agree": 3, "disagree": 0}, "on_each_pair's_order": {"agree": 3, "disagree": 0}, "mean_difference": 4.23, "mean_absolute_difference_as_percent_of_the_mean_size": 17.9, "mean_absolute_difference_in_changes_between_members_as_percent_of_their_mean_size": 20.0}}}, {"quantity": "the mean static electronic polarisability, in Å³", "methods_and_checks": ["ωB97M-V without its VV10 term, in PySCF, with all electrons in x2c-TZVPPall and diffuse functions. The polarisability is the electronic part alone, from the dipole in small static fields. The check that follows covers only the members that are marked as within it. On 16 measured polarisabilities (of hydrides, halides, three metallocenes and OsO4), ωB97M-V is off by a mean of 0.31 Å³ (3.6%), which passes the limit of 6% that was set beforehand, as do its trends."], "members": [{"member": "Ir(Me-amd)", "ωB97M-V": 17.6}, {"member": "Ir(Me-amd)(CO)", "ωB97M-V": 18.4}, {"member": "Ir(Me-amd)(CO)2", "ωB97M-V": 19.9}]}]}